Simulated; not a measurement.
{"formula": "PtO2N2", "space_group": "R-3m", "property": "point defect", "of": {"defect": "F on O's site"}, "method": {"name": "r²SCAN+rVV10 supercell at one k-point, searched from several starting structures in PBEsol, relaxed in VASP, given its energies by single points in our DFT code, corrected for its size, and set against HSE06's band edges", "program": "VASP 6.6.1 for the supercells' structures, with our DFT code for their energies, our DFT code for the band edges and the permittivity, and pydefect 0.10.1 for the correction", "known_error": "Twenty donors' levels were 0.15 eV from measured ones on average, but the seven deeper than 0.1 eV were 0.4 off and the worst 1.4; formation energies were 0.5 eV off for Schottky and Frenkel pairs, nearly all in halides, and a like calculation of neutral oxygen vacancies was 0.8 eV off. All those tests but the oxygen vacancies' had VASP's energies for the supercells, and not our DFT code's. The cells weren't relaxed again in our DFT code, which would usually change the energies only slightly. A capture's relaxation and emission peak are more sensitive to that."}, "notes": ["Charges from +1 to −3 were calculated, in a supercell of 65 atoms whose images lie 10.2 Å apart. There, at one mean-value k-point, away from Γ, VASP relaxed 15 defect structures with PBEsol, and then, with r²SCAN+rVV10, the best at each charge that the defect held. A relaxation stops, often at its first step in the second functional, once it is predicted to gain under 4 meV more in the first or 8 meV in the second, and that gain is counted. One that runs out of steps may have up to 50 meV left. The size correction (after Kumagai and Oba) uses a static permittivity of 2.6 to 7.6 by axis.", "Only the nearest neighbours are listed, so longer bonds may be left out. In such a compound of Pt, HSE06's gap may be too wide as well as too narrow, and the levels' depths err with it. The edges' error also passes into the formation energies of charged states, and of those with a shallow or localised carrier.", "The remaining notes are on the crystal's structure and ground state.", "In our tests on compounds of Rh, Ir, Pd, Pt or Au with oxygen or a halogen, the gap in r²SCAN+rVV10 was typically 30 to 50% narrower than HSE06's, which may itself be too wide."], "caution": "Some of these results are doubtful; see the notes after them.", "values": {"host_band_gap_eV": 3.35, "stable_charges": [1, 0, -1], "transition_levels": [{"charges": "+1/0", "above_valence_band_eV": 1.48, "below_conduction_band_eV": 1.87}, {"charges": "0/-1", "above_valence_band_eV": 2.67, "below_conduction_band_eV": 0.68}], "formation_energy_with_fermi_level_at_valence_band_top_eV": {"+1": -0.36, "0": 1.11, "-1": 3.78}, "formation_energy_with_fermi_level_in_mid_gap_eV": 1.11, "growth_for_these_energies": {"chemical_potentials_from_elements_at_0_K_eV": {"F": -1.79, "O": -0.94}, "in_equilibrium_with": ["the phases into which the crystal would decompose, in its place", "solid PtO₂ from the Materials Project", "solid Pt₃O₄ from the Materials Project", "solid PtF₄ from the Materials Project"]}, "unpaired_electrons": {"+1": 0, "0": 1, "-1": 0}, "capture_of_a_carrier": {"charge_before": 1, "captures": "electron", "zero_phonon_line_eV": 1.87, "relaxation_energy_eV": null, "mean_phonon_energy_meV": null, "huang_rhys_factor": null, "classical_barrier_to_nonradiative_capture_eV": null, "emission_peak_if_radiative_eV": null, "emission_width_at_300_K_eV": null}}, "structure": {"cell": {"a": 3.134, "c": 23.612}, "sites": [["Pt", "3a", 0, 0, 0], ["O", "6c", 0, 0, 0.2942], ["N", "6c", 0, 0, 0.4768]], "relaxed_in": "r²SCAN+rVV10", "starting_structure": "a calculated one from the Alexandria database"}, "ground_state": {"method": "r²SCAN+rVV10", "program": "our DFT code", "energy_above_hull_meV_per_atom": 73, "magnetic_order": "none"}, "notes_on_the_results": {"notes": ["Aligned by the mean electrostatic potential, HSE06's valence-band top lies 0.92 eV below r²SCAN+rVV10's, and its conduction-band bottom 0.49 eV above r²SCAN+rVV10's, whose gap is 1.94 eV with the supercell's settings. These values leave out spin–orbit coupling, which widens the ground state's gap by 0.02 eV. Unless it is said below, a deep level stays put while those edges move, so its depth changes by that edge's shift.", "The formation energies and levels are from single points in our DFT code with r²SCAN+rVV10, at the same k-point, on the structures that VASP relaxed: the perfect cell's and the defect's at charges of +1, 0, −1, −2 and −3. The elements' energies are our DFT code's too, as the chemical potentials are. The structures, the spins, the orbitals that decide which states count and the relaxation that follows a capture are VASP's. So are r²SCAN's own gap and band edges above, and the energy by which the perfect crystal traps a carrier, which therefore compares only roughly with the energies here.", "At a charge of +1, it has 3 Pt at 2.13 Å, where O had 3 Pt at 2.03 Å. At a charge of 0, with one unpaired electron and 88% of the atoms' spin on one Pt and one O, it has 3 Pt at 2.08 to 2.51 Å, where O had 3 Pt at 2.03 Å, and lies 0.5 Å off the site. At a charge of −1, it has 1 Pt at 1.98 Å, where O had 3 Pt at 2.03 Å (of which 2 Pt are now 2.73 to 2.77 Å away), and lies 1.0 Å off the site.", "By these energies the crystal can't form from N₂ and O₂ at 1000 K and 1 bar (−1.03 eV for N and −1.10 eV for O), so, of the growths that its competing phases allow, the one that needs the least of those gases is taken, whether or not it is the best. These energies put the crystal 54 meV per atom above its competing phases of other formulas, so it is taken as level with them, which narrows the chemical potentials' range or fixes them.", "At a charge of +1 the defect can capture an electron from the conduction-band bottom, which frees 1.87 eV. The energy that the atoms then give to phonons is too sensitive to the small forces that were left on the initial structure, so it isn't given, and nor is what follows from it. Any error in HSE06's gap passes into these energies. The electron is taken from its band's edge, though by this method it first traps itself in this crystal, by 0.30 eV, which would lower the zero-phonon line by as much.", "These numbers aren't settled, and are only for information. With the Fermi level at the valence-band top, the formation energy came out at 7.54 eV at a charge of −2 and 12.34 eV at −3.", "With the Fermi level less than 0.36 eV above the valence-band top its energy is below zero, so it would form until it had pushed the Fermi level back. No growth is in equilibrium with so unstable a crystal. Its own atoms' chemical potentials are on average 0.05 eV higher than those that are used, and one element's may be many times that, which would shift the formation energies, but not the levels."]}, "run_times": {"this_property": ["Our DFT code, r²SCAN single point, 2 runs (5 atoms): 5 s (169 k-points) and 7 s (722 k-points) on 4 vCPUs (AMD EPYC).", "Our DFT code, r²SCAN single point with band energies, 4 runs (5 atoms): from 5 s (169 k-points, bands at 15 k-points) to 6 s (169 k-points, bands at 42 k-points) on 4 vCPUs (AMD EPYC), summing to 22 s.", "Our DFT code, HSE06 single point with band energies (5 atoms, 169 k-points, bands at 4 k-points): 29 s on 16 vCPUs (AMD EPYC).", "Our DFT code, r²SCAN DFPT Γ-point phonons, permittivity and Born charges with their ground state (5 atoms, 338 k-points, further k-points of its own for the field's response): 12 s on 16 vCPUs (AMD EPYC).", "pydefect, finite-size charge corrections, 19 runs: 2 to 3 s each on 4 vCPUs (AMD EPYC), summing to 47 s.", "Our DFT code, r²SCAN+rVV10 single point, 6 runs (65 atoms, 1 k-point): from 43 s (charged cell) to 1.7 min (spin-polarised, charged cell) on 4 vCPUs (Intel Xeon), summing to 6.4 min.", "Our DFT code, r²SCAN+rVV10 single point with band energies (5 atoms, 432 k-points, bands at 4 k-points): 15 s on 4 vCPUs (Intel Xeon).", "Its runs, timed or not, include those on the perfect crystal, and any on an element, but not those behind its hull of competing phases."]}}